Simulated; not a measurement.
{"formula": "InAlP2S8", "space_group": "P222", "property": "spin–orbit splittings at the band edges", "method": {"name": "r²SCAN with spin–orbit coupling", "program": "dft", "known_error": "In our tests on 11 semiconductors with no atom heavier than tellurium, r²SCAN's split-off energies were typically 5% under the measured ones (in Carrier and Wei, arXiv:cond-mat/0403409), while its gaps are usually too narrow, and its spin splittings have had only one test against measurement (Sakano et al., arXiv:1205.3005)."}, "notes": ["The bands, and so the gap, were made self-consistent with spin–orbit coupling, with no atom moved.", "Coordinates of k are in the reciprocal axes of the conventional cell.", "The remaining notes are on the crystal's structure and ground state.", "The gap in r²SCAN+rVV10 is typically 20 to 30% too narrow, by our tests."], "values": {"r²SCAN_gap_without_the_coupling_eV": 2.83, "r²SCAN_gap_with_the_coupling_eV": 2.83, "valence_top_at": "zone-boundary point k = (0, 0.5, 0)", "conduction_bottom_at": "near k = (0.33, 0.5, 0)", "valence_spin_splitting_meV": 0, "valence_spin_splitting_coefficient_α_eV_Å": "under 0.05", "conduction_spin_splitting_meV": 3, "conduction_spin_splitting_coefficient_α_eV_Å": "under 0.05"}, "structure": {"cell": {"a": 5.658, "b": 6.095, "c": 9.413}, "sites": [["In", "1a", 0, 0, 0], ["Al", "1g", 0, 0.5, 0.5], ["P", "1c", 0, 0.5, 0], ["P", "1h", 0.5, 0.5, 0.5], ["S", "4u", 0.2125, 0.2977, 0.122], ["S", "4u", 0.276, 0.3012, 0.6146]], "relaxed_in": "r²SCAN+rVV10", "starting_structure": "a calculated one, made by putting other elements into a structure from the Materials Project or the Crystallography Open Database and relaxing it with the learned potential PET-OMat"}, "ground_state": {"method": "r²SCAN+rVV10", "program": "dft", "energy_above_hull_meV_per_atom": 67, "magnetic_order": "none"}, "notes_on_the_results": {"notes": ["Without the coupling, the conduction edge at the zone-boundary point k = (0.5, 0.5, 0) has three levels within 277 meV. With it, the second pair of levels there lies 173 meV higher than the first, and the third 274 meV higher. The closest fit to one threefold level has a split-off energy of under 1 meV. That doesn't count as a value, since unrelated levels can fit so small an energy by chance.", "Without the coupling, the valence edge isn't a threefold level that lies clear of the other bands, so it gets no split-off energy.", "Spins at the valence edge: the band's two branches lie within 1 meV of each other. Near the zone-boundary point k = (0, 0.5, 0) they have no splitting that is linear in k, or one with a coefficient under 0.05 eV Å. The fit gives about 0.029, which is too small to be resolved here.", "Spins at the conduction edge: the band's two branches lie 2.7 meV apart. The edge lies 0.185 Å⁻¹ from the zone-boundary point k = (0.5, 0.5, 0), where time reversal makes them meet, and 1.6 meV lower than the band there. Near that point they have no splitting that is linear in k, or one with a coefficient under 0.05 eV Å. The fit gives about 0.010, which is too small to be resolved here."]}, "run_times": {"this_property": ["r²SCAN single point, 2 runs (12 atoms): 11 s (36 k-points) and 20 s (120 k-points) on 4 vCPUs (AMD EPYC).", "r²SCAN single point with band energies (12 atoms, 36 k-points, bands at 73 k-points): 10 s on 16 vCPUs (AMD EPYC).", "r²SCAN single point with band energies, 2 runs (12 atoms, 36 k-points): 12 s (bands at 7 k-points) and 18 s (bands at 23 k-points) on 4 vCPUs (AMD EPYC).", "r²SCAN+SOC single point with band energies (12 atoms, 36 k-points, with a search for the band edges over many further k-points): 43 s on 16 vCPUs (AMD EPYC).", "Together these used 18 vCPU-minutes."]}}